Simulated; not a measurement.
{"title": "On fluorinated α-Al₂O₃(0001), with 15.3 F per nm², one Al atom takes 3 NH₂ in exchange for the surface's halide", "sort": "ligand exchange", "process": "A model of a step in thermal atomic layer etching. Materials and reagents are varied systematically, so this pair needn't be a known or workable etch.", "surface": "fluorinated α-Al₂O₃(0001), with 15.3 F per nm². The reacting atom is one of the top Al atoms, chosen for its bonds to F. It starts with 3 O and 3 F as neighbours, of which no F is terminal.", "notation": "Each energy is that of its equation's right side less the left, so it's negative where energy is released. What isn't in square brackets is a gas.", "series": [{"series": "On fluorides and fluorinated surfaces, a metal atom takes 3 NH₂ in exchange for the surface's halide", "what_changes": "the surface", "here": "fluorinated α-Al₂O₃(0001), with 15.3 F per nm²"}, {"series": "On fluorinated α-Al₂O₃(0001), with 15.3 F per nm², one Al atom takes 3 of an anionic ligand in exchange for the surface's halide", "what_changes": "the ligand", "here": "NH₂"}, {"series": "On fluorinated α-Al₂O₃(0001), with 15.3 F per nm², one Al atom takes one NH₂ after another", "what_changes": "their number", "here": 3}, {"series": "On fluorides and fluorinated surfaces, a metal atom takes as many NH₂ as its valence", "what_changes": "the surface", "here": "fluorinated α-Al₂O₃(0001), with 15.3 F per nm²"}], "method": {"slab": "The slab was cut from the bulk crystal, with 4 Al–O₃–Al layers, of which the lowest is held. Each outer Al and its three O were replaced by three F. Its back has the same ending, which is held too. For this record DFT relaxed all but the 28 held atoms of the slab's 126 (Al₄₂O₄₂F₄₂), in a periodic cell of 12.58 by 12.58 Å at 120° (1.37 nm²) that is 25 Å high.", "dft": "Plane-wave PAW DFT in our DFT code, with a cutoff of 570 eV (around which the plane waves fade out), the Γ point alone, Gaussian smearing of 0.02 eV and a dipole correction. Each gas is one molecule in a box, at the same cutoff. Structures were converged on r²SCAN+rVV10's own forces, to 0.03 eV/Å unless a doubt says otherwise, by our optimiser, in which a learned potential only chooses the next point. Each energy is then a single point with a search for lower electronic states, magnetic ones included. The values in HSE06-D3(BJ), rev-vdW-DF2, RPBE and ωB97M-V are such single points on r²SCAN+rVV10's structures, and not those methods' own minima or saddles. RPBE has no dispersion term, so can put a state that dispersion binds, as it does a large adsorbed molecule, far too high.", "search": "Each changed surface was searched with the potential PET-MAD-S 1.6, learned from r²SCAN without spin, with D3(BJ) added, in 432 to 480 relaxations from random starts, short hot dynamics, ligands placed anew and hops of anions. Only forms in which every ligand is whole and bonded to the reacting atom, and no other metal atom has moved by over 1.6 Å, were counted. Those counts include a deeper search, from new starts and with more moves of anions, for the surface with 2 NH₂ on its Al atom and 2 F fewer, the surface with 3 NH₂ on its Al atom and 3 F fewer and the surface without its Al atom and 3 F. The vacancy was also searched without the limit on moves, which gained 0.1 eV at most. Molecules' shapes and spins were searched with the learned potential OrbMol-v2. DFT relaxed the lowest one or few of each, and its own lowest is given. A lower form may exist."}, "known_errors": ["This sort missed our check against the temperatures at which chlorosilanes and TiCl₄ begin to etch fluoride powders, which tests only an order. Over 17 cases, the energy of an atom's whole removal from one flat face in r²SCAN+rVV10 put 28 of 38 like pairs (74%) in the measured order, where the mark was 75% and chance gives 50%. Those cases rest on seven slabs, and no other ligand or sort of surface was tested.", "A search with twice the effort and another seed led DFT to a form of one of the changed surfaces over 0.1 eV lower in 11 of 46 repeated cases (by up to 1.33 eV). Those repeats were made without any deeper search. On halides, slabs with 1.5 to 2.1 times the atoms changed 12 cases' energies by 0.076 eV on average (2.1% of their mean size), and by at most 0.22. VASP, on the same structures and where it found the same total moments, changed 26 cases' energies by 0.035 eV on average (1.3% of their mean size), and by at most 0.18. A finer k-mesh changed 24 cases' energies by 0.007 eV on average (0.2% of their mean size), and by at most 0.08.", "With two or more ligands on the atom, one search alone can miss a far lower form. ", "Molecules and crystals passed our check of the changes between like cases, against measured or tabulated enthalpies, which include the vibrations that these energies lack. r²SCAN+rVV10's mean errors, with their shares of the enthalpies' mean size, were 0.17 eV (5%) for 19 sublimations of halides, 0.10 eV (9%) for 13 gaseous dimers and adducts, 0.31 eV (33%) for 9 gas reactions that each exchange two to four F for Cl (half of it from InF₃ alone) and 0.33 eV (35%) for 4 reactions that form gaseous acetylacetonates. In the first two groups its values mostly lie above the enthalpies. On r²SCAN+rVV10's structures the four shares were 4, 8, 50 and 52% in HSE06-D3(BJ); 11, 10, 39 and 46% in rev-vdW-DF2; 43, 42, 41 and 53% in RPBE; 4, 5, 35 and 24% in ωB97M-V.", "Energies are electronic ones, extrapolated to no smearing, with no zero-point, thermal or entropy terms and no spin–orbit coupling. They hold for this slab and coverage, and the slab's size wasn't varied for this case.", "These are differences between minima. No barrier was calculated, nor any decomposition of the ligands, and each gas is the one written molecule, though some would condense or form larger ones."], "doubts": ["Its metal atoms are sixfold, under a closed layer of bridging F, so it's probably far less reactive than a rough fluorinated surface."], "values": [{"quantity": "energy to take up the last ligand from its acid", "definition": "[the surface with 2 NH₂ on its Al atom and 2 F fewer] + NH₃ → [the surface with 3 NH₂ on its Al atom and 3 F fewer] + HF", "eV": {"r²SCAN+rVV10": 1.07, "HSE06-D3(BJ)": 0.88, "rev-vdW-DF2": 0.97, "RPBE": 1.19, "ωB97M-V": 0.97}, "agreement": "The 4 methods with dispersion agree on the sign, and span 0.19 eV, or 18% of r²SCAN+rVV10's value. RPBE, without dispersion, has the same sign as r²SCAN+rVV10."}, {"quantity": "energy for the atom to leave with its ligands", "definition": "[the surface with 3 NH₂ on its Al atom and 3 F fewer] → [the surface without its Al atom and 3 F] + Al(NH₂)₃", "eV": {"r²SCAN+rVV10": 5.07, "HSE06-D3(BJ)": 5.16, "rev-vdW-DF2": 4.38, "RPBE": 2.26, "ωB97M-V": 5.04}, "agreement": "The 4 methods with dispersion agree on the sign, and span 0.78 eV, or 15% of r²SCAN+rVV10's value. RPBE, without dispersion, has the same sign as r²SCAN+rVV10."}, {"quantity": "energy for the atom to leave as its plain halide", "definition": "[the starting surface] → [the surface without its Al atom and 3 F] + AlF₃", "eV": {"r²SCAN+rVV10": 4.86, "HSE06-D3(BJ)": 4.6, "rev-vdW-DF2": 4.01, "RPBE": 2.45, "ωB97M-V": 4.67}, "agreement": "The 4 methods with dispersion agree on the sign, and span 0.85 eV, or 17% of r²SCAN+rVV10's value. RPBE, without dispersion, has the same sign as r²SCAN+rVV10."}, {"quantity": "energy of the whole removal from this site", "definition": "[the starting surface] + 3 NH₃ → [the surface without its Al atom and 3 F] + Al(NH₂)₃ + 3 HF", "eV": {"r²SCAN+rVV10": 7.91, "HSE06-D3(BJ)": 7.46, "rev-vdW-DF2": 6.96, "RPBE": 5.46, "ωB97M-V": 7.6}, "agreement": "The 4 methods with dispersion agree on the sign, and span 0.95 eV, or 12% of r²SCAN+rVV10's value. RPBE, without dispersion, has the same sign as r²SCAN+rVV10."}], "notes": ["In the search for the surface with 2 NH₂ on its Al atom and 2 F fewer, the learned potential met a form 0.11 eV below its own lowest, in which a ligand was no longer bonded to the reacting atom, and which DFT didn't calculate. That form was passed over, so the state may be metastable."], "states": {"about": "All of these are r²SCAN+rVV10's, unless a key names another method. An atom's number is its place in the cell, and a bonded neighbour is any atom within about 1.3 times the sum of the covalent radii. A slab's gap and edges are those of the whole thin slab at its k-points, surface states and underside included, so they aren't the material's own. Where a molecule has no bound empty level, its LUMO is a state of its box. The dipole is the whole cell's, and is positive where its positive end is on top. Numbers differ from state to state. Positions are those of the reacting atom, its ligands and their bonded neighbours, or of the atoms around a vacancy, with the vacuum along +z.", "each": [{"state": "the starting surface", "formula": "Al₄₂O₄₂F₄₂", "bonded_neighbours_Å": {"Al104": "F113 1.76, F116 1.76, F120 1.76, O79 1.92, O74 1.92, O73 1.92"}, "bonds_that_tie_it_to_the_surface_Å": {"Al104": [1.76, 1.76, 1.76, 1.92, 1.92, 1.92]}, "bader_charges_e": {"Al104": 2.62}, "gap_eV": {"r²SCAN+rVV10": 7.71, "HSE06-D3(BJ)": 8.7}, "band_edges_from_the_vacuum_eV": {"r²SCAN+rVV10": {"highest_filled": -9.32, "lowest_empty": -1.61}, "HSE06-D3(BJ)": {"highest_filled": -10.19, "lowest_empty": -1.5}}, "dipole_e_Å": -0.04, "positions_Å": "O73 1.11 0.96 10.24; O74 0.28 -1.44 10.24; O79 -1.39 0.48 10.24; Al104 0.00 0.00 11.48; F113 1.52 -0.31 12.31; F116 -1.03 -1.15 12.31; F120 -0.49 1.47 12.31"}, {"state": "the surface with 2 NH₂ on its Al atom and 2 F fewer", "formula": "Al₄₂N₂H₄O₄₂F₄₀", "bonded_neighbours_Å": {"Al104": "F113 1.79, N128 1.87, N125 1.88, O79 1.97, O73 1.97, O74 1.98"}, "bonds_that_tie_it_to_the_surface_Å": {"Al104": [1.79, 1.97, 1.97, 1.98]}, "ligands'_bonds_to_metal_atoms_Å": ["NH₂: N125–Al92 1.94, N125–Al104 1.88", "NH₂: N128–Al96 1.93, N128–Al104 1.87"], "rise_from_its_starting_place_Å": 0.1, "bader_charges_e": {"Al104": 2.58, "N125": -1.6, "N128": -1.6, "sum over the ligands": -1.6}, "gap_eV": {"r²SCAN+rVV10": 6.63, "HSE06-D3(BJ)": 7.53}, "dipole_e_Å": 0.42}, {"state": "the surface with 3 NH₂ on its Al atom and 3 F fewer", "formula": "Al₄₂N₃H₆O₄₂F₃₉", "bonded_neighbours_Å": {"Al104": "N124 1.88, N127 1.88, N130 1.88, O79 2.00, O74 2.00, O73 2.00"}, "bonds_that_tie_it_to_the_surface_Å": {"Al104": [2.0, 2.0, 2.0]}, "ligands'_bonds_to_metal_atoms_Å": ["NH₂: N124–Al96 1.93, N124–Al104 1.88", "NH₂: N127–Al95 1.93, N127–Al104 1.88", "NH₂: N130–Al92 1.93, N130–Al104 1.88"], "rise_from_its_starting_place_Å": 0.16, "bader_charges_e": {"Al104": 2.56, "N124": -1.59, "N127": -1.59, "N130": -1.59, "sum over the ligands": -2.42}, "gap_eV": {"r²SCAN+rVV10": 6.57, "HSE06-D3(BJ)": 7.4}, "band_edges_from_the_vacuum_eV": {"r²SCAN+rVV10": {"highest_filled": -7.45, "lowest_empty": -0.88}, "HSE06-D3(BJ)": {"highest_filled": -8.26, "lowest_empty": -0.86}}, "dipole_e_Å": 0.62, "positions_Å": "O73 1.11 0.97 10.28; O74 0.29 -1.45 10.28; O79 -1.40 0.48 10.28; Al92 -1.77 2.09 11.19; Al95 2.70 0.49 11.19; Al96 -0.92 -2.58 11.19; Al104 0.00 0.00 11.63; N124 -1.18 -1.18 12.50; H125 -0.88 -1.51 13.40; H126 -2.13 -0.86 12.61; N127 1.62 -0.43 12.50; H128 1.81 -1.42 12.61; H129 1.75 0.00 13.40; N130 -0.43 1.62 12.50; H131 -0.87 1.52 13.41; H132 0.32 2.28 12.61"}, {"state": "NH₃", "formula": "NH₃", "bonded_neighbours_Å": {"H1": "N2 1.01"}, "bader_charges_e": {"H1": 0.35, "N2": -1.05}}, {"state": "HF", "formula": "HF", "bonded_neighbours_Å": {"H1": "F2 0.92"}, "bader_charges_e": {"H1": 0.72, "F2": -0.72}}, {"state": "the surface without its Al atom and 3 F", "formula": "Al₄₁O₄₂F₃₉", "bonded_neighbours_Å": {"O74": "Al96 1.75, Al70 1.79, Al62 1.88", "O79": "Al92 1.75, Al69 1.79, Al62 1.88", "O73": "Al95 1.75, Al67 1.79, Al62 1.88", "Al96": "O74 1.75, O78 1.82, O83 1.86, F112 1.85, F118 1.86", "Al92": "O79 1.75, O76 1.82, O82 1.86, F106 1.85, F116 1.86", "Al95": "O73 1.75, O81 1.82, O88 1.86, F115 1.85, F111 1.86", "F116": "Al103 1.78, Al92 1.86", "F111": "Al99 1.78, Al95 1.86"}, "gap_eV": {"r²SCAN+rVV10": 6.72, "HSE06-D3(BJ)": 7.78}, "dipole_e_Å": 0.28, "positions_Å": "O73 7.45 11.89 10.23; O74 6.58 9.39 10.23; O79 4.84 11.39 10.23; Al92 4.46 12.93 10.98; Al95 8.96 11.46 10.98; Al96 5.44 8.29 10.98; F111 8.82 12.80 12.26; F116 3.37 12.13 12.26"}, {"state": "Al(NH₂)₃", "formula": "AlN₃H₆", "bonded_neighbours_Å": {"Al1": "N8 1.77, N5 1.77, N2 1.77"}, "bader_charges_e": {"Al1": 2.5, "N2": -1.58, "N5": -1.58, "N8": -1.58}, "homo_lumo_gap_eV": {"r²SCAN+rVV10": 5.11, "HSE06-D3(BJ)": 5.6}, "positions_Å": "Al1 8.50 8.30 7.97; N2 6.98 7.40 7.87; H3 6.89 6.45 7.57; H4 6.08 7.77 8.12; N5 8.52 9.93 8.66; H6 9.32 10.55 8.69; H7 7.73 10.39 9.09; N8 10.00 7.58 7.38; H9 10.07 6.69 6.90; H10 10.92 7.98 7.46"}, {"state": "AlF₃", "formula": "AlF₃", "bonded_neighbours_Å": {"Al1": "F4 1.63, F3 1.63, F2 1.63"}, "bader_charges_e": {"Al1": 2.6, "F4": -0.87}}]}, "run_times": ["r²SCAN+rVV10 relaxation in our DFT code, with the learned potential PET-MAD choosing the steps, 5 runs (122 to 132 atoms): 31 to 70 s each on 16 vCPUs (AMD EPYC, Intel Xeon).", "r²SCAN+rVV10 single point in our DFT code, with a search for lower electronic states, 5 runs (122 to 132 atoms): 44 to 149 s each on 16 vCPUs (AMD EPYC, Intel Xeon).", "search for low forms with the learned potential PET-MAD and D3(BJ), 9 runs (122 to 132 atoms): 887 to 4,270 s each on 16 vCPUs (AMD EPYC, Intel Xeon).", "search for low forms with the learned potential PET-MAD and D3(BJ) (126 atoms): 1,660 s on 32 vCPUs (Intel Xeon).", "rev-vdW-DF2 single point in our DFT code, with a search for lower electronic states, 5 runs (122 to 132 atoms): 33 to 85 s each on 16 vCPUs (AMD EPYC, AMD EPYC 9755, Intel Xeon).", "RPBE single point in our DFT code, with a search for lower electronic states, 5 runs (122 to 132 atoms): 27 to 40 s each on 16 vCPUs (AMD EPYC, AMD EPYC 9755, Intel Xeon 6975P-C).", "HSE06-D3(BJ) single point in our DFT code, with a search for lower electronic states, 3 runs (122 to 126 atoms): 11 to 13 s each on one H200.", "ωB97M-V single point in our DFT code, with a search for lower electronic states, 3 runs (122 to 126 atoms): 25 to 26 s each on one H200.", "HSE06-D3(BJ) single point in our DFT code, with a search for lower electronic states, 2 runs (130 to 132 atoms): 14 to 26 s each on one H100.", "ωB97M-V single point in our DFT code, with a search for lower electronic states, 2 runs (130 to 132 atoms): 25 to 26 s each on one H100.", "search for a molecule's low forms with the learned potential OrbMol-v2, 4 runs (2 to 10 atoms): 16 to 28 s each on 8 vCPUs (AMD EPYC, Intel Xeon).", "r²SCAN+rVV10 relaxation of a molecule in our DFT code, with the learned potential OrbMol-v2 choosing the steps, 4 runs (2 to 10 atoms): 12 to 25 s each on 16 vCPUs (AMD EPYC, Intel Xeon).", "r²SCAN+rVV10 single point of a molecule in our DFT code, with a search for lower electronic states, 4 runs (2 to 10 atoms): 29 to 81 s each on 8 vCPUs (AMD EPYC, Intel Xeon).", "rev-vdW-DF2 single point of a molecule in our DFT code, with a search for lower electronic states, 4 runs (2 to 10 atoms): 18 to 50 s each on 8 vCPUs (AMD EPYC, Intel Xeon).", "RPBE single point of a molecule in our DFT code, with a search for lower electronic states, 4 runs (2 to 10 atoms): 9 to 52 s each on 8 vCPUs (AMD EPYC, Intel Xeon).", "HSE06-D3(BJ) single point of a molecule in our DFT code, with a search for lower electronic states, 4 runs (2 to 10 atoms): 19 to 68 s each on 8 vCPUs (AMD EPYC, Intel Xeon).", "ωB97M-V single point of a molecule in our DFT code, with a search for lower electronic states, 3 runs (2 to 4 atoms): 63 to 191 s each on 8 vCPUs (AMD EPYC, Intel Xeon).", "a run of our DFT code that needed more memory (10 atoms): 251 s on 8 vCPUs (Intel Xeon).", "ωB97M-V single point of a molecule in our DFT code, with a search for lower electronic states (10 atoms): 166 s on 16 vCPUs (Intel Xeon)."]}